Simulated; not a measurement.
{"formula": "Y2ScPd", "space_group": "P4/mmm", "property": "magnetic ground state among collinear orders", "method": {"name": "r²SCAN", "program": "dft", "known_error": "On metals with no moment on V to Ni or in an f shell in our tests, it told rightly whether a magnet has a net moment or is an antiferromagnet in 4 of 7, gave moments to 7 of 18 that have no magnetic order, and made weak magnets' moments several times too large. Its competing phases and elements may have used any of our builds. Put on one zero, their energies agreed within 0.13 meV per atom in nine of ten, but about one magnetic run in fifty ended in another state."}, "notes": ["The moments are spins alone, and a site's is that within a sphere whose radius is about 0.4 of its atom's shortest bond.", "The polarisation is averaged over about 0.1 eV.", "r²SCAN can give a metal moments that are too large, or that the real one lacks, and can choose the wrong order."], "caution": "Some of these results are doubtful; see the notes after them.", "structure": {"cell": {"a": 3.537, "c": 8.186}, "sites": [["Y", "2g", 0, 0, 0.2934], ["Sc", "1c", 0.5, 0.5, 0], ["Pd", "1d", 0.5, 0.5, 0.5]], "relaxed_in": "r²SCAN", "starting_structure": "a calculated one from the Alexandria database"}, "values": {"magnetic_order": "ferromagnetic", "kind_of_order_is_decided_in_this_method": true, "net_moment_μB_per_formula_unit": 1.89, "magnetisation_T": 0.21, "site_moments_μB": {"Y": 0.16, "Sc": 0.8}, "spin_polarisation_at_fermi_level_percent": 25, "list_of_orders": [{"order": "parallel spins", "energy_meV_per_magnetic_atom": 0}, {"order": "spins opposed in none of the Sc–Sc pairs at 3.54 Å, none at 5.00 Å and all at 8.18 Å", "energy_meV_per_magnetic_atom": 12.4}, {"order": "spins opposed in 1/4 of the Sc–Sc pairs at 3.54 Å, half at 5.00 Å and none at 8.18 Å", "energy_meV_per_magnetic_atom": 64}, {"order": "spins opposed in half of the Sc–Sc pairs at 3.54 Å, half at 5.00 Å and all at 8.18 Å (0.6 μB on Sc)", "energy_meV_per_magnetic_atom": 107}]}, "ground_state": {"method": "r²SCAN", "program": "dft", "energy_above_hull_meV_per_atom": 98}, "notes_on_the_results": {"notes": ["By their coarse meshes of k-points, the list's energies can be several meV off.", "This is the lowest state found from nine collinear starts. The list's distances and energies, per Sc, are from rougher runs with fewer k-points, on the structure relaxed from parallel spins. With the full k-points, and relaxed only where that promised a gain, the best other state lies 13.0 meV per Sc higher. The list leaves out further states, from +118 up."]}}